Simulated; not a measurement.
{"formula": "Sm3Ga2", "space_group": "I4/mcm", "property": "magnetic ground state among collinear orders", "method": {"name": "r²SCAN", "program": "our DFT code", "known_error": "On metals with no moment on V to Ni or in an f shell in our tests, it told rightly whether a magnet has a net moment or is an antiferromagnet in 4 of 7, gave moments to 7 of 18 that have no magnetic order, and made weak magnets' moments several times too large. Its competing phases and elements may have used any of our builds. Put on one zero, their energies agreed within 0.13 meV per atom in nine of ten, but about one magnetic run in fifty ended in another state."}, "notes": ["Sm is calculated as trivalent, with its 4f electrons held in the core, so their moment and levels are left out. Its PAW file is pslibrary's, regenerated with an added f projector that was set by agreement with VASP."], "caution": "Some of these results are doubtful; see the notes after them.", "structure": {"cell": {"a": 11.847, "c": 15.172}, "sites": [["Sm", "8g", 0, 0.5, 0.1494], ["Sm", "8h", 0.1655, 0.6655, 0], ["Sm", "32m", 0.0685, 0.2002, 0.1347], ["Ga", "4a", 0, 0, 0.25], ["Ga", "4c", 0, 0, 0], ["Ga", "8h", 0.3844, 0.8844, 0], ["Ga", "16l", 0.1794, 0.6794, 0.2021]], "relaxed_in": "r²SCAN", "starting_structure": "a calculated one from the Materials Project"}, "values": {"magnetic_order_without_4f_moments": "none", "kind_of_order_is_decided_in_this_method": true, "net_moment_without_4f_moments_μB_per_formula_unit": 0.0}, "ground_state": {"method": "r²SCAN", "program": "our DFT code", "energy_above_hull_meV_per_atom": 0}, "notes_on_the_results": {"notes": ["Learned potentials relaxed some other structures of this formula and put them higher, and DFT didn't calculate them, so one may still be lower.", "No lower state came from starting with parallel spins."]}}